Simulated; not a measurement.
{"formula": "Rh3In2Sb", "space_group": "Cmcm", "property": "optical response and colour of a metal", "method": {"name": "r²SCAN", "program": "dft", "known_error": "In our tests on 21 metals, its reflectance near 633 nm missed the measured one by 4 percentage points in the median, but by 19 to 28 in copper, TiN and AuAl₂, and in an earlier test by 38 in VN."}, "notes": ["The spectrum is that of independent particles, without local fields or spin–orbit coupling. The free electrons' damping isn't calculated, but taken as 0.1 eV. The transitions between bands are smeared by 0.1 eV, and their lifetimes, which would smooth peaks and dips, are left out.", "A reflectance is a flat surface's at normal incidence, and the colour is that of its mirror reflection in daylight. They and ε are means over polarisations. The film is free-standing and has that mean ε, and the sunlight is AM1.5G. The sphere is far smaller than the wavelength, and a value for a range is a mean over photon energy.", "The lowest plasmon is taken as the first energy at which ε₁ rises through zero with an ε₂ under 2, or under 5 if that zero is sharp. The strongest peak of energy loss can lie far higher. Over 8 eV ε₁ often grazes zero, so the plasmon can be many eV wide, and another zero could have counted. Its energy hasn't been tested against measurement."], "structure": {"cell": {"a": 11.653, "b": 6.75, "c": 5.839}, "sites": [["Rh", "4a", 0, 0, 0], ["Rh", "8e", 0.3513, 0, 0], ["In", "8g", 0.1755, 0.1604, 0.25], ["Sb", "4c", 0, 0.6838, 0.25]], "relaxed_in": "r²SCAN", "starting_structure": "a calculated one from the Alexandria database"}, "values": {"unscreened_plasma_energy_of_free_electrons_eV": 4.23, "least_unscreened_plasma_energy_over_polarisations_eV": 2.94, "polarisation_of_plasmon_and_onset": "along a", "lowest_plasmon_eV": 14.23, "interband_onset_eV": null, "reflectance_percent": {"450 nm": 50, "550 nm": 58, "633 nm": 59, "650 nm": 59}, "permittivity_at_633_nm": {"ε1": -5.9, "ε2": 17}, "interband_ε2": {"0.5 eV": 76, "0.75 eV": 41, "1 eV": 31, "1.25 eV": 26, "1.5 eV": 23, "2 eV": 16, "3 eV": 8.2, "5 eV": 8.3}, "plasmonic_quality_−ε1/ε2_at_633_nm": 0.35, "colour_CIELAB": {"L*": 80, "a*": -1, "b*": 7, "C*": 7}, "sunlight_absorbed_by_an_opaque_piece_percent": 40, "daylight_through_a_10_nm_film_percent": 31, "width_of_hyperbolic_range_eV": 0.0, "absorption_of_a_small_sphere_in_water_um2_per_um3": {"400 to 700 nm": 21, "700 to 1350 nm": 4.8}, "mean_interband_ε2_from_800_to_2500_nm": 35}, "ground_state": {"method": "r²SCAN", "program": "dft", "energy_above_hull_meV_per_atom": 111, "magnetic_order": "none"}, "notes_on_the_results": {"notes": ["The free electrons' plasma energy is 4.23 eV (4.8 along a, 4.7 along b and 2.9 along c). The plasmon is given for light polarised along a, where the crystal conducts best. That polarisation's ε₁ first rises through zero at 3.55 eV, but with an ε₂ of 6.4 that is too damped to count as a plasmon. The lowest zero that is sharp, or has little loss, is the plasmon at 14.23 eV.", "Up to 8 eV, the mean ε₂ of the transitions between bands has a local peak of 9.5 at 4.6 eV. For light polarised along a, the ε₂ of the transitions between bands is already over 1 at 0.3 eV, the lowest energy that is looked at, so no onset is given. A clear window, in which it stays under 1 just above the plasmon, is looked for only where the plasmon lies under 5 eV.", "At 633 nm, by axis, ε is −13 + 18i along a, −9.8 + 18i along b and 5.6 + 15i along c. Depending on the polarisation, it reflects 69% along a, 65% along b and 44% along c, a contrast of 26 points by the unrounded values.", "The absorption of a small sphere of it in water has no strong, clear peak between 0.5 and 5 eV, but rises to 56 μm² per μm³ by 5 eV. The sphere's plasmon needs ε₁ near −3.5 and a small ε₂.", "From 0.74 eV to 3.56 eV, ε₁ is negative for one polarisation and positive for another, and that is the widest of several such stretches. But to count as hyperbolic it has to be larger in size than ε₂ in both, and no such range is 0.05 eV wide. Within that stretch it comes nearest at 1.16 eV, where ε is −20 + 31i along a, −22 + 39i along b and 10 + 17i along c."]}, "run_times": {"this_property": ["r²SCAN single point with independent-particle optics (12 atoms, 256 k-points, 64-point k-mesh for the optics, 190 bands, k·p interpolation between the k-points): 4.0 min on 4 vCPUs (Intel Xeon)."]}}